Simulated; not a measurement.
{"formula": "CsNbB2O6", "space_group": "Pmn2_1", "property": "point defect", "of": {"defect": "F on O's site", "site": ["O", "2a", 0, 0.937, 0.3889]}, "method": {"name": "HSE06 supercell at one k-point, with the atoms held where r²SCAN left them after a search in PBEsol, and corrected for its size", "program": "VASP 6.6.1, with our DFT code for the band gap and the permittivities, and pydefect 0.10.1 for the correction"}, "notes": ["Only the nearest neighbours are listed, so longer bonds may be left out.", "In such a compound of Nb, HSE06's gap may be too wide as well as too narrow, and the levels' depths err with it.", "The remaining notes are on the crystal's structure and ground state.", "In a wide-gap oxide of Ti, V, Nb, Ta, Mo or W, the gap in r²SCAN is typically 0 to 15% below the measured edge of absorption, by our tests."], "caution": "Some of these results are doubtful; see the notes after them.", "structure": {"cell": {"a": 7.579, "b": 3.996, "c": 9.766}, "sites": [["Cs", "2a", 0, 0.0305, 0], ["Nb", "2a", 0, 0.3859, 0.3897], ["B", "4b", 0.1632, 0.5111, 0.678], ["O", "2a", 0, 0.5346, 0.7439], ["O", "2a", 0, 0.937, 0.3889], ["O", "4b", 0.1765, 0.4408, 0.5429], ["O", "4b", 0.191, 0.4346, 0.2551]], "relaxed_in": "r²SCAN", "starting_structure": "a measured one from the Crystallography Open Database"}, "values": {"host_band_gap_eV": 4.82, "stable_charges": [1, 0], "further_charges_may_be_stable": true, "transition_levels": [{"charges": "+1/0", "above_valence_band_eV": 3.86, "below_conduction_band_eV": 0.96}]}, "ground_state": {"method": "r²SCAN", "program": "our DFT code", "energy_above_hull_meV_per_atom": 0, "magnetic_order": "none"}, "notes_on_the_results": {"notes": ["Charges from +1 to −1 were calculated, in a supercell of 80 atoms whose images lie 11.0 Å apart. There, at one mean-value k-point, away from Γ, VASP relaxed twelve defect structures with PBEsol, and then, with r²SCAN, the best at each charge that the defect held. A relaxation stops, often at its first step in the second functional, once it is predicted to gain under 4 meV more in the first or 8 meV in the second, and that gain is counted. One that runs out of steps may have up to 50 meV left. The size correction (after Kumagai and Oba) uses a static permittivity of 8.4 to 10.6 by axis. Of three sites it is on the one that is lowest at a charge of +1, by 1.20 and 2.19 eV in PBEsol. Its other charges were started only there, and on another site its levels may differ. Of the four sites that O has, only three were calculated.", "VASP then ran HSE06 on three of the defect's structures and on the perfect cell, with the atoms held. Those are the states that were stable in r²SCAN or might become so, and the hybrid hasn't tested any other charge. The valence-band top is the perfect cell's highest level, moved by r²SCAN's step from its k-point to the true top, and the gap of 4.8 eV is HSE06's by our DFT code.", "As the Fermi level rises through the gap, the defect's charge goes from +1 to 0. (+1/0) lies 3.86 eV above the valence-band top and 0.96 eV below the conduction-band bottom. No negative state was found to be stable in the gap (but no starting structure put a second electron into the first one's distortion).", "Counting from the valence-band top, the study from r²SCAN's energies, in the same gap, has (+1/0) at 3.70 eV. That study's energy at a charge of 0 isn't plain r²SCAN's, whose self-interaction tends to spread a carrier. The trapped electron's energy is taken from its orbital, as calculated in the same structure without that carrier.", "At a charge of +1, it has 2 Nb at 2.10 to 2.20 Å, where O had 2 Nb at 1.79 to 2.20 Å. At a charge of 0, with one unpaired electron and 57% of the atoms' spin on one Nb, it has 2 Nb at 2.12 to 2.18 Å, where O had 2 Nb at 1.79 to 2.20 Å.", "At a charge of 0, HSE06 leaves a force of 0.9 eV/Å, net of any in the perfect cell, on an atom, so that state might gain up to some tenths of an eV by relaxing. With self-interaction taken out, the study in r²SCAN traps an electron 1.12 eV from the conduction-band bottom, at a charge of 0. Methods can differ by half an eV or more on such a carrier, even on one structure.", "At a charge of −1 the extra electrons spread widely from each of the search's usual starting structures that settled in PBEsol, whose conduction band lies too low. So four distorted starting structures were relaxed again at a k-point where that band lies 0.07 eV higher. None gave a settled structure with those electrons localised in the gap. A DX centre isn't ruled out."], "on_the_method": {"known_error": "Twenty donors' levels were 0.13 eV from measured ones on average, but the eight deeper than 0.1 eV were 0.3 off and the worst 1.2."}}, "run_times": {"this_property": ["Our DFT code, r²SCAN single point (20 atoms, 36 k-points): 16 s on 4 vCPUs (Intel Xeon).", "Our DFT code, HSE06 single point with band energies (20 atoms, 20 k-points, bands at 4 k-points): 45 s on 16 vCPUs (AMD EPYC).", "Our DFT code, r²SCAN single point with band energies (20 atoms, 72 k-points, bands at 4 k-points): 23 s on 4 vCPUs (AMD EPYC).", "Our DFT code, r²SCAN DFPT Γ-point phonons, permittivity and Born charges with their ground state (20 atoms, 36 k-points, further k-points of its own for the field's response): 57 s on 16 vCPUs (AMD EPYC).", "pydefect, finite-size charge corrections, 15 runs: 2 to 3 s each on 4 vCPUs, summing to 39 s.", "Its runs, timed or not, include those on the perfect crystal, and the semilocal search for the defect's structures."]}}